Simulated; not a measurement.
{"formula": "NbAs2", "space_group": "C2/m", "property": "surface energy and work function", "of": {"face": "(0 0 1)", "termination": "As, with Nb at 1.88 Å beneath it as cut"}, "method": {"name": "r²SCAN on a slab", "program": "dft", "known_error": "In our r²SCAN tests, work functions were 0.2 eV too low on average and up to 0.7 (37 faces of 16 crystals), and five elements' mean surface energies within 21% of measurement; compounds' are untested."}, "notes": ["The surface stress is rough: in our test on one face of a metal, it went from 0.8 to 1.9 N/m with the mesh and the thickness.", "The cut breaks 18.7 As–As (2.45 to 2.87 Å) and 12.5 Nb–As (2.68 Å) bonds per nm², for the two new faces together.", "The slab is bare and stoichiometric. A learned potential (PET-OMat) chose its cut and starting positions, from which r²SCAN relaxed it. A reconstruction may have been missed, and no other thickness was tried."], "structure": {"cell": {"a": 9.375, "b": 3.416, "c": 7.841, "beta": 119.47}, "sites": [["Nb", "4i", 0.1573, 0, 0.1966], ["As", "4i", 0.1406, 0, 0.5286], ["As", "4i", 0.4052, 0, 0.1051]], "relaxed_in": "r²SCAN", "starting_structure": "a measured one from the Crystallography Open Database", "slab": {"atoms": 12, "thickness_A": 13.7, "surface_cell": {"a": 3.42, "b": 4.99, "gamma": 110.0}}}, "values": {"surface_energy_J_per_m2": 1.56, "work_function_eV": 5.01, "tensile_surface_stress_averaged_over_directions_N_per_m": 2.8, "outer_atoms_move_out_from_slab_middle_A": {"As": -0.5}}, "ground_state": {"method": "r²SCAN", "program": "dft", "energy_above_hull_meV_per_atom": 0, "magnetic_order": "none"}, "run_times": {"this_property": ["The learned potential PET-OMat, first guess at the structure, which DFT may not use (6 atoms): 7 s on 4 vCPUs (Intel Xeon).", "The learned potential PET-OMat, screening and relaxations of candidate slabs, 3 runs (at most 112 atoms): from 24 s (1 face) to 2.2 min (13 faces) on 16 vCPUs, summing to 3.0 min.", "r²SCAN relaxation in a fixed cell, 3 runs (cell with vacuum): from 10 s (12 atoms, 121 k-points, 6 steps) to 37 s (24 atoms, 55 k-points, 5 steps) on 16 vCPUs (AMD EPYC), summing to 75 s.", "r²SCAN single point (18 atoms, 128 k-points, cell with vacuum): 3 s on one H100 GPU.", "r²SCAN single point, 5 runs: from 15 s (6 atoms, 2,016 k-points) to 38 s (24 atoms, 112 k-points, cell with vacuum) on 16 vCPUs (AMD EPYC), summing to 2.0 min.", "Together these used 1.7 vCPU-hours and 3 s of an H100.", "These runs were for 3 cuts of its faces together."]}}